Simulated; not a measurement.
{"formula": "C8H17Cl4N3O4Sn", "space_group": "Ima2", "property": "effective masses", "method": {"name": "r²SCAN+rVV10 without spin–orbit coupling or phonons, as the bare bands' conductivity masses, averaged over each edge's carriers at 300 K", "program": "The DFT code and BoltzTraP2 26.3.1"}, "notes": ["A carrier's mass is the harmonic mean over directions.", "The distance to the next band is the least at one k-point, among the states within 0.1 eV of the edge.", "A density-of-states mass gives the effective density of states at 300 K, and can lie under the conductivity mass where a band isn't parabolic.", "Values are capped at 50 mₑ. A heavier mass is only rough, and the interpolation's noise can make it far too light.", "Coordinates of k are in the reciprocal axes of the conventional cell.", "The remaining notes are on the crystal's structure and ground state.", "In a crystal of molecules, the gap in r²SCAN+rVV10 was typically 35 to 45% narrower than by G₀W₀ in our tests."], "values": {"electron_mass_mₑ": 7.2, "electron_masses_by_direction_mₑ": {"along c": 5.2, "along a": 8.0, "along b": 10}, "electron_density_of_states_mass_mₑ": 6.0, "effective_density_of_conduction_states_at_300_K_per_cm3": 3.7e+20, "conduction_bottom_at": "near k = (0, 0.24, 0)", "distance_to_the_next_conduction_band_eV": 0.0, "hole_mass_mₑ": 23, "hole_masses_by_direction_mₑ": {"along b": 12, "along a": 30, "along c": "over 50"}, "hole_density_of_states_mass_mₑ": 15, "effective_density_of_valence_states_at_300_K_per_cm3": 1.4e+21, "valence_top_at": "zone-boundary point k = (0.5, 0.5, 0)", "distance_to_the_next_valence_band_eV": 0.0}, "structure": {"cell": {"a": 13.884, "b": 9.837, "c": 11.836}, "sites": [["N", "4b", 0.25, 0.0985, 0], ["N", "8c", 0.0731, 0.6025, 0.0566], ["H", "4b", 0.25, 0.2013, 0.0178], ["H", "8c", 0.0454, 0.1421, 0.4526], ["H", "8c", 0.0456, 0.1424, 0.6605], ["H", "8c", 0.0598, 0.5949, 0.2347], ["H", "8c", 0.0604, 0.5945, 0.8795], ["H", "8c", 0.0948, 0.703, 0.057], ["H", "8c", 0.1051, 0.137, 0.9593], ["H", "8c", 0.1358, 0.5429, 0.0573], ["H", "8c", 0.1713, 0.0628, 0.8486], ["Sn", "4b", 0.25, 0.513, 0.6659], ["C", "8c", 0.016, 0.5734, 0.1604], ["C", "8c", 0.016, 0.5732, 0.953], ["C", "8c", 0.1192, 0.5748, 0.4758], ["C", "8c", 0.1606, 0.0618, 0.94], ["O", "8c", 0.0588, 0.6315, 0.4175], ["O", "8c", 0.1487, 0.6253, 0.5715], ["Cl", "4b", 0.25, 0.0878, 0.5768], ["Cl", "4b", 0.25, 0.6855, 0.8066], ["Cl", "8c", 0.1221, 0.1268, 0.2347]], "relaxed_in": "r²SCAN+rVV10", "starting_structure": "a measured one from the Crystallography Open Database"}, "ground_state": {"method": "r²SCAN+rVV10", "program": "dft", "energy_above_hull_meV_per_atom": 160, "magnetic_order": "none"}, "notes_on_the_results": {"notes": ["Holes, whose edge lies at the zone-boundary point k = (0.5, 0.5, 0): 11.8 mₑ along b, 30.4 along a and 83 along c, with a harmonic mean of 23.1. Their density-of-states mass, with all bands and valleys, is 14.7 mₑ. At the edge's own wavevector, the next band lies 0.05 eV lower. Among the states within 0.1 eV of the edge, that vertical distance falls to zero."], "on_the_method": {"known_error": "We have no test on crystals of molecules or on bands as narrow as its electrons' and holes', whose masses depend strongly on the functional, and whose real carriers often hop as small polarons."}}, "run_times": {"this_property": ["r²SCAN+rVV10 single point with band energies, 6 runs (74 atoms, 16 k-points): from 15 s (bands at 17 k-points) to 5.5 min (bands at 320 k-points) on 16 vCPUs, summing to 15 min.", "BoltzTraP2, band interpolation and Boltzmann transport (74 atoms, 10 bands, 107 irreducible k-points): 3 s on 4 vCPUs (Intel Xeon).", "Together these used 4.0 vCPU-hours."]}}